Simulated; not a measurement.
{"formula": "Ba3CaTc2O9", "space_group": "P-3m1", "property": "relaxed structure and formation energy", "method": {"name": "r²SCAN", "program": "dft", "known_error": "On oxides and halides in our tests, it missed measured formation enthalpies by 0.07 eV per atom and volumes by 1% on average. Its competing phases and elements may have used any of our builds. Put on one zero, their energies agreed within 0.13 meV per atom in nine of ten, but about one magnetic run in fifty ended in another state."}, "notes": ["A learned potential took the relaxation's first steps, and DFT finished it. No distortion of lower symmetry was looked for, except any that an order of spins or orbitals brings, so the crystal may be unstable against one.", "The hull is built from a list of measured and predicted phases of these elements, in the same method. Most of those were relaxed by a learned potential and then loosely by DFT, which in a few left the potential's cell as it was.", "In our tests the cohesive energies of 22 transition metals missed by 0.4 eV per atom on average, and a compound carries its elements' errors in proportion.", "The density takes Tc's mass number as 98.", "A label such as Ba1 counts that element's sites, in the structure's order.", "The formation energy is relative to bcc Ba, fcc Ca, hcp Tc and O₂ molecules.", "Our list of phases has no other structure of this formula, so none was compared.", "Technetium has no stable isotope, so this crystal is radioactive.", "Its gap is called direct or indirect in the zone of the magnetic cell, which is twice as large as the crystal's primitive cell and folds its bands.", "r²SCAN can choose the wrong magnetic order, or give one to a crystal that really has none."], "caution": "Some of these results are doubtful; see the notes after them.", "values": {"formation_energy_eV_per_atom": -2.592, "energy_above_hull_meV_per_atom": 0, "cohesive_energy_eV_per_atom": 5.68, "band_gap_eV": 0.11, "gap_is_direct": false, "least_direct_gap_eV": 0.13, "density_g_per_cm3": 6.24, "volume_Å3_per_atom": 14.04, "magnetic_order": "antiferromagnetic", "kind_of_order_is_decided_in_this_method": false, "net_moment_μB_per_formula_unit": 0.0, "dimensions_of_bonding": 3, "is_polar": false, "nearest_neighbours_Å": {"Tc–O": 1.9, "Ca–O": 2.25, "Ba–O": 2.88}, "neighbours": {"Ba1": "12 O (6 at 2.88 and 6 at 2.91 Å) [BaO₁₂ cuboctahedron]", "Ba2": "12 O (6 at 2.92, 3 at 2.93 and 3 at 2.98 Å) [BaO₁₂ cuboctahedron]", "Ca": "6 O at 2.25 Å [CaO₆ octahedron]", "Tc": "6 O (3 at 1.90 and 3 at 2.04 Å) [TcO₆ octahedron]", "O1": "2 Tc at 2.04 Å (180° apart) and 4 Ba (2 at 2.91 and 2 at 2.93 Å)", "O2": "1 Tc at 1.90 Å, 1 Ca at 2.25 Å and 4 Ba (1 at 2.88, 2 at 2.92 and 1 at 2.98 Å)"}, "shortest_distances_of_other_pairs_Å": {"Ba–Tc": 3.54, "Ba–Ca": 3.57}, "lowest_mixture_of_other_formulas": [{"formula": "Ba2CaTcO6", "space_group": "Fm-3m", "share_of_atoms": 0.667, "formation_energy_eV_per_atom": -2.668, "structure_is_from": "Alexandria"}, {"formula": "BaTcO3", "space_group": "P6_3/mmc", "share_of_atoms": 0.333, "formation_energy_eV_per_atom": -2.416, "structure_is_from": "the Materials Project"}], "energy_above_that_mixture_meV_per_atom": -8}, "structure": {"cell": {"a": 5.822, "c": 7.176}, "sites": [["Ba", "1a", 0, 0, 0], ["Ba", "2d", "1/3", "2/3", 0.3337], ["Ca", "1b", 0, 0, 0.5], ["Tc", "2d", "1/3", "2/3", 0.8399], ["O", "3e", 0.5, 0, 0], ["O", "6i", 0.1791, 0.8209, 0.688]], "relaxed_in": "r²SCAN", "before_relaxation": {"source": "a calculated one from the Alexandria database", "space_group": "P-3m1", "cell": {"a": 5.87, "c": 7.233}, "sites": [["Ba", "1a", 0, 0, 0], ["Ba", "2d", "1/3", "2/3", 0.3398], ["Ca", "1b", 0, 0, 0.5], ["Tc", "2d", "1/3", "2/3", 0.8456], ["O", "3e", 0.5, 0, 0], ["O", "6i", 0.179, 0.821, 0.6885]]}}, "notes_on_the_results": {"notes": ["Through its 12 O, Ba1 shares faces with 6 Ba, 2 Ca and 6 Tc, and corners with 12 Ba. Through its 12 O, Ba2 shares faces with 6 Ba, 3 Ca and 5 Tc, and corners with 12 Ba. Through its 6 O, Ca shares faces with 8 Ba, and corners with 6 Tc. Through its 6 O, Tc shares faces with 8 Ba, and corners with 3 Ca and 3 Tc (Tc–O–Tc 180°).", "The relaxed crystal is itself among the listed phases, one from Alexandria.", "The magnetic order is in doubt, since the runs that ranked the orders may have filled the orbitals differently.", "In its magnetic order, a distortion strains the crystal by up to 1.5% and shifts atoms by up to 0.02 Å, which is averaged out in the structure that is given. Before that averaging, Tc has 6 O at 1.87 to 2.06 Å.", "Without a U, the gap in r²SCAN of a compound with moments on an open d shell can be several times too narrow."]}, "run_times": {"relaxation_and_ground_state": ["The learned potential PET-MAD, first guess at the structure, which DFT may not use (15 atoms): 14 s on 4 vCPUs (Intel Xeon).", "r²SCAN single point, 10 runs (15 atoms): from 9 s (100 k-points, light settings) to 40 s (72 k-points, spin-polarised, light settings) on 4 vCPUs (Intel Xeon), summing to 3.8 min.", "r²SCAN single point, 10 runs (spin-polarised): from 4 s (30 atoms, 50 k-points, light settings) to 50 s (30 atoms, 288 k-points) on 16 vCPUs, summing to 3.0 min.", "r²SCAN relaxation, 4 runs (spin-polarised): from 9 s (15 atoms, 243 k-points, 5 steps) to 63 s (30 atoms, 90 k-points, 7 steps) on 16 vCPUs, summing to 2.6 min.", "r²SCAN single point with band energies, 3 runs (30 atoms, 288 k-points, spin-polarised): from 74 s (bands at 56 k-points) to 90 s (bands at 15 k-points) on 16 vCPUs (Intel Xeon), summing to 4.2 min.", "Together these used 2.9 vCPU-hours."]}}